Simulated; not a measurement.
{"formula": "AgNiCo2F8", "space_group": "Cmmm", "property": "dielectric response", "method": {"name": "PBEsol+U (U = 5 eV on Ag, 3.32 eV on Co and 6.2 eV on Ni) perturbation theory, at 0 K, in its magnetic order", "program": "dft", "known_error": "In our tests of PBEsol on magnetic insulators, nearly all with a U, the electronic permittivity was typically 17% above the measured one (17 crystals, whose mean errors ran from 5 to 40%), and the static one typically 15% off, mostly too high, and at worst by about 43% (19, many measured at room temperature), but no tested crystal had a moment on a 4d or 5d metal."}, "notes": ["The remaining notes are on the crystal's structure and ground state.", "r²SCAN+U can choose the wrong magnetic order, or give one to a crystal that really has none."], "caution": "Some of these results are doubtful; see the notes after them.", "values": {"static_permittivity": null, "electronic_permittivity": null, "ionic_permittivity": null, "refractive_index": null, "principal_refractive_indices": null, "birefringence": null, "reflectance_below_the_gap": null, "electronic_polarisability_Å3_per_formula_unit": null, "static_permittivity_tensor": null, "electronic_permittivity_tensor": null, "born_charges_e": null, "infrared_active_frequencies_cm-1": null, "permittivity_that_each_adds": null, "other_optical_frequencies_cm-1": null, "highest_polar_longitudinal_frequency_cm-1": null}, "structure": {"cell": {"a": 6.673, "b": 6.644, "c": 6.595}, "sites": [["Ag", "2a", 0, 0, 0], ["Ni", "2d", 0, 0, 0.5], ["Co", "4l", 0, 0.5, 0.2599], ["F", "4i", 0, 0.3156, 0], ["F", "4j", 0, 0.3023, 0.5], ["F", "8o", 0.2044, 0, 0.2767]], "relaxed_in": "r²SCAN+U (U = 2.4 eV on Ni and 2.3 eV on Co)", "starting_structure": "a calculated one from the Alexandria database"}, "ground_state": {"method": "r²SCAN+U", "program": "dft", "energy_above_hull_meV_per_atom": 28, "magnetic_order": "antiferromagnetic", "kind_of_order_is_decided_in_this_method": false}, "notes_on_the_results": {"notes": ["In r²SCAN+U the gap is under 0.3 eV, so the crystal was relaxed again in PBEsol+U, with a U of 5 eV on Ag, 3.32 eV on Co and 6.2 eV on Ni. These results are for that crystal, and the structure that is given is the one from which it began. The new cell is 0.1% smaller, and its gap on the k-mesh is 0.06 eV.", "The numbers that follow are only as calculated, and are too unsure to count as results. In PBEsol+U the gap is only 0.06 eV, under our limit of 0.1 eV, below which the response to a field may not be converged. The response to a field didn't converge with the k-points. The DFT code puts the error of ε∞ at 2.2.", "The k-mesh may be coarse for the vibrations. It wasn't refined further, since a small error in their forces would change the static permittivity by under 4%.", "Electronic permittivity ε∞, with the ions held: 31.52 along a, 5.68 along b and 4.90 along c, with a mean of 14.04. Well below the gap and above the vibrations, the mean gives a refractive index of 3.746, and the birefringence is 3.401. The least direct gap is only 0.09 eV in PBEsol+U, whose gaps are usually too narrow, so the electronic permittivity and the figures that grow with it may be too large. In our tests r²SCAN's ε∞ was 7% above measurement in GaAs, but 29% in Cu₂O, whose band edge has d states.", "Born charges in e, as means over directions: Ag +2.35 (principal values +1.56, +2.62 and +2.88), Ni +2.01 (principal values +0.82, +2.34 and +2.86), Co +1.83 (principal values +0.96, +2.21 and +2.31), F1 −0.81 (principal values −1.91, −0.32 and −0.21), F2 −1.32 (principal values −1.96, −1.65 and −0.34), F3 −0.94 (principal values −1.35, −0.89 and −0.57).", "Static permittivity, with the ions free and the cell held: 34.2 along a, 9.90 along b and 7.97 along c, with a mean of 17.3. Of the 3.31 that the ions add to the mean permittivity, 0.65 comes from the vibration at 387 cm⁻¹ (kinetic energy 83% F), 0.60 from that at 176 cm⁻¹ (52% F, 30% Co and 10% Ni) and 0.51 from that at 346 cm⁻¹ (80% F and 15% Co). The lowest vibration that adds 0.1 or more is at 96 cm⁻¹ (65% Ag, 20% Ni and 12% F), and adds 0.49. The polar vibrations' mean frequency, weighted by what each adds and taken over inverse squares, is 181 cm⁻¹.", "Optical vibrations at Γ, without the longitudinal shift, run from 56 to 483 cm⁻¹, and number 33. The lowest optical vibration's kinetic energy is 100% F, and the highest one's 95% F. With the field that a long polar wave brings, the polar vibrations reach 473 cm⁻¹ at most, so the highest frequency is still the 483 of one that isn't polar.", "The remaining notes are on the crystal's structure and ground state.", "The magnetic order is undecided, since the lowest states are too close to rank with confidence.", "The crystal has moments on Ag, which has no U, and in our tests on such compounds so narrow a gap in r²SCAN+U was typically a seventh of HSE06's."]}, "run_times": {"this_property": ["PBEsol+U single point, 4 runs (24 atoms, spin-polarised): from 12 s (3×3×3 k-mesh, light settings) to 29 s (36 k-points) on 4 vCPUs (Intel Xeon), summing to 80 s.", "PBEsol+U single point (24 atoms, 336 k-points, spin-polarised): 49 s on 16 vCPUs (Intel Xeon).", "PBEsol+U search for the lowest filling of the orbitals, 2 runs (24 atoms, 3×3×3 k-mesh, spin-polarised, light settings): 37 s to 4.3 min each on 4 vCPUs (Intel Xeon).", "PBEsol+U relaxation, 2 runs (24 atoms, spin-polarised): 17 s (128 k-points, 2 steps) and 26 s (54 k-points, 6 steps) on 16 vCPUs (Intel Xeon).", "PBEsol+U single point with band energies, 2 runs (24 atoms, 336 k-points, spin-polarised): 42 s (bands at 15 k-points) and 75 s (bands at 158 k-points) on 16 vCPUs (Intel Xeon).", "PBEsol+U DFPT Γ-point phonons, permittivity and Born charges with their ground state (24 atoms, 128 k-points, spin-polarised): 3.6 h on 32 vCPUs (Intel Xeon).", "PBEsol+U DFPT permittivity and Born charges with their ground state (24 atoms, 588 k-points, spin-polarised): 2.8 h on 32 vCPUs (Intel Xeon).", "Together these used 205 vCPU-hours."]}}